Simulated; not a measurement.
{"material": "amorphous Ge₄₂Se₂₉Te₂₉", "nominal_atomic_percent": {"Ge": 42.0, "Se": 29.0, "Te": 29.0}, "how_its_cells_were_made": "A learned potential (a NEP) cooled 6 melts of about 100 atoms (starting temperature 1200 K) at 0.7 K/ps, under 0.3 GPa, and another, PET-MAD, annealed them. VASP, in r²SCAN+rVV10 without spin, then relaxed each glass's atoms and volume at 0 K. The melts were cooled under a load, which was chosen to bring six trial glasses near their measured densities. So fast a quench leaves more disorder than a real glass has, and the composition may really crystallise or unmix.", "cell": "Number 2 of 6. One cell's values scatter about the glass's.", "atoms_in_the_cell": {"Ge": 42, "Se": 29, "Te": 29}, "structure": {"method": "A learned potential's quench, last relaxed in r²SCAN+rVV10 by our DFT code.", "cubic_cell_side_angstrom": 14.546, "positions_angstrom": {"Ge": [[5.85, 8.53, 7.89], [0.61, 13.52, 3.24], [13.32, 12.35, 4.44], [7.47, 13.53, 12.57], [2.23, 5.25, 8.18], [1.79, 14.16, 14.5], [0.34, 10.95, 13.0], [1.1, 1.43, 8.5], [3.8, 8.04, 11.46], [5.44, 5.25, 1.08], [7.23, 11.79, 1.23], [11.39, 10.04, 11.34], [12.05, 0.59, 9.93], [12.67, 4.13, 4.52], [10.8, 6.49, 12.3], [0.14, 6.32, 6.41], [14.21, 7.26, 3.16], [4.59, 2.06, 6.33], [3.47, 8.26, 6.94], [12.43, 1.81, 3.57], [7.5, 1.44, 7.38], [6.89, 3.96, 4.34], [8.98, 8.64, 9.17], [11.53, 5.68, 1.48], [1.85, 2.81, 11.59], [9.78, 3.52, 13.42], [11.26, 4.53, 9.81], [0.44, 2.63, 0.84], [9.83, 13.54, 11.87], [3.42, 5.63, 12.02], [2.88, 3.0, 0.18], [12.68, 3.59, 0.74], [4.84, 1.03, 12.14], [7.36, 10.1, 4.54], [6.33, 8.47, 11.37], [6.64, 0.04, 4.26], [14.11, 9.76, 9.15], [2.42, 13.01, 10.47], [8.6, 1.4, 9.67], [2.52, 7.11, 0.89], [10.1, 12.76, 3.57], [1.5, 12.63, 6.91]], "Se": [[3.27, 0.72, 1.4], [3.34, 4.59, 2.03], [5.61, 14.44, 6.76], [10.88, 1.08, 12.19], [0.19, 12.48, 10.98], [14.35, 14.14, 7.74], [7.31, 4.04, 1.86], [4.05, 5.92, 6.66], [11.76, 11.06, 3.19], [6.16, 13.98, 10.65], [6.97, 11.34, 13.46], [9.69, 6.07, 0.01], [0.09, 4.88, 3.35], [12.87, 7.63, 1.23], [11.21, 1.81, 1.55], [1.24, 4.99, 12.8], [0.03, 0.95, 13.64], [0.25, 1.41, 3.13], [3.07, 0.62, 9.56], [3.63, 4.17, 10.08], [6.08, 3.39, 7.59], [13.36, 4.14, 6.73], [0.71, 12.38, 1.16], [9.41, 8.73, 11.73], [6.88, 6.91, 9.4], [1.79, 8.24, 3.02], [14.4, 2.76, 9.96], [5.02, 2.25, 3.99], [13.07, 7.79, 5.14]], "Te": [[4.81, 10.33, 4.35], [8.43, 12.27, 5.58], [10.49, 5.36, 3.86], [2.67, 9.54, 13.3], [8.92, 4.79, 11.16], [11.63, 14.33, 5.2], [11.42, 11.91, 13.11], [14.49, 10.7, 6.09], [5.49, 4.39, 13.16], [8.68, 1.85, 4.97], [6.85, 0.97, 14.08], [10.74, 2.38, 8.25], [12.43, 3.97, 12.76], [2.18, 7.95, 9.38], [4.9, 12.28, 2.38], [5.15, 7.79, 1.22], [2.68, 13.62, 4.8], [13.5, 7.03, 8.77], [3.62, 13.15, 12.84], [13.68, 8.82, 11.84], [9.71, 13.5, 9.25], [2.08, 2.78, 6.47], [8.51, 9.75, 2.23], [11.51, 10.58, 8.83], [6.47, 10.54, 9.56], [8.69, 13.98, 1.62], [10.8, 6.61, 8.12], [3.43, 11.63, 8.47], [7.73, 8.05, 6.02]]}}, "density": {"method": "The volume that VASP's r²SCAN+rVV10 gave after the learned potential's quench.", "known_error": "It was about 4% under the measured density in 32 chalcogenide glasses and films.", "g_per_cm3": 4.88}, "thermal_conductivity": {"method": "Calculated by the harmonic theory of Allen and Feldman, in r²SCAN+rVV10 without spin, by our plane-wave PAW DFT code. That relaxed the cell's atoms again at its volume, to 0.003 eV/Å, and found its force constants by perturbation theory, at 300 eV and Γ. They were interpolated to 4×4×4 wavevectors, with the long-ranged forces of the Born charges. A mode's diffusivity sums its couplings to the others by the heat flux, and we gave that sum's delta function a Gaussian's standard deviation of 0.35 meV, which is four spacings of the lower half of the modes. The modes have Bose–Einstein statistics, and the structure is frozen at every temperature. Anharmonicity, the long free paths of sound waves, any electrons' heat and a film's interfaces are left out.", "known_error": "It usually reads low, and it failed its check on changes. For about 35 chalcogenide glasses and films at room temperature, it gave a median of about 0.75 of the measured value, and 0.6 to 1.15 for eight in ten. Most bulk selenides read about 0.7, as did Ge₂Sb₂Te₅, the best-measured film, while one laboratory's films and two Te-rich glasses mostly read high. It followed the changes among bulk Ge–Ga–Se glasses, but among like tellurides it did worse than assuming none. Other temperatures are unchecked, and many such glasses soften or crystallise below 600 K.", "at_300_k_w_per_m_k": 0.142, "along_x_y_and_z_at_300_k_w_per_m_k": [0.148, 0.13, 0.148], "by_temperature_w_per_m_k": {"100 K": 0.131, "150 K": 0.137, "200 K": 0.14, "250 K": 0.141, "300 K": 0.142, "400 K": 0.143, "500 K": 0.143, "600 K": 0.143}}, "dielectric_response": {"method": "Perturbation theory in r²SCAN+rVV10 by our DFT code, on one shifted k-point, with the ions' part from the harmonic modes at Γ. One soft mode can dominate that part in a cell.", "known_error": "These weren't checked against measurements, and defect levels in a quenched cell's gap can inflate them. In 99 chalcogenide cells the electronic constant was a median 6% above that of a method in VASP, and the static one 9%. In this cell, the program warned that the k-points may be too few for this response.", "electronic_dielectric_constant": 11.8, "static_dielectric_constant": 21.7, "mean_born_charges_e": {"Ge": 2.1, "Se": -1.83, "Te": -1.21}}, "run_times": ["r²SCAN+rVV10 relaxation, perturbation theory with a field and Allen–Feldman sums in our DFT code (100 atoms): 944 s on 16 vCPUs (AMD EPYC)."]}